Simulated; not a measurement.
{"property": "core-level binding energies and their shifts (XPS)", "surface": "bare C54-TiSi₂(001)", "species": "Hf(NEtMe)4 (tetrakis(ethylmethylamido)hafnium), adsorbed whole. 2 of its N are each bonded to 1 Ti of the surface; its Hf is bonded to 2 Si of the surface; 1 of its C is bonded to 1 Ti of the surface.", "structure_from": "r²SCAN+rVV10 in our DFT code relaxed it, after a search with a learned potential. It's the lowest structure found in which the adsorbate stays whole, and its reactions, which may lead lower, weren't searched for. In that functional it lies at -3.32 eV from the clean slab and the free adsorbate.", "series": ["Core levels after adsorption of compounds of Hf on bare C54-TiSi₂(001), changing the ligands", "Core levels after adsorption of the compounds M(NEtMe)4 on bare C54-TiSi₂(001), changing the central atom M", "Core levels after adsorption of Hf(NEtMe)4 on bare silicides and aluminides, changing the compound"], "slab": "The slab was cut from the bulk crystal, with 4 atomic layers. The lowest 2 are held at the bulk's places. Here its cell has 32 Ti, 64 Si, Hf, 12 C, 4 N and 32 H in all, on 1.57 nm², which makes 0.64 of the added species per nm². This four-layer slab takes a slight (2×1) distortion, which is calculated and not a measured one. The clean face is metastable, as a rearranged form of a slab of 96 atoms lies about 1.1 eV lower in r²SCAN+rVV10.", "definition": "A binding energy is the energy that takes one electron out of that atom's core shell, with the other electrons relaxed and the nuclei held, as in the main line of an X-ray photoelectron spectrum (XPS). It counts from the Fermi level. For a shift from a gas, the clean face's work function is added. A shift is this line less the other, so that a positive one is a higher binding energy. Its initial-state part is the change in the depth of the shell's Kohn–Sham level without a hole, and its final-state part is the rest, which is negative where the hole is better screened. Satellites, multiplets and vibrations are left out.", "method": "Plane-wave PAW DFT in VASP 6.6.1, in r²SCAN, RPBE and PBEsol, all on that one structure, with a cutoff of 450 eV, real-space projectors, Gaussian smearing of 0.15 eV, a Γ-centred 3×3 mesh, and the Coulomb kernel cut off across the vacuum. The PAW files are Ti_sv, Si_GW, Hf_sv_GW, C, N_GW and H. Each energy is the difference of two self-consistent total energies, with and without the hole (ΔSCF). The hole is spherical and has no spin, and the rest of the core is frozen. The runs have no spin. The electron goes to the Fermi level. Our own classical correction, for a charge and its mirror image with the calculated dipole, takes out the repulsion of the hole's periodic images. Charges are Bader's, from critic2, and count the hole's own. They're only a rough guide to a shift, since a hole makes its atom's basin swell, and the border between two atoms of one element moves easily. So a species' gain of Bader electrons overstates what the hole draws from the slab, most of all where its atom is bonded to the surface. A bond here is a distance within about 0.4 Å of the sum of two covalent radii.", "scale": "The calculation gives only differences, so each functional is made to match one measured line of each element, which no shift depends on: Hf 4f7/2 at 14.2 eV from the Fermi level in hafnium (as given by the X-Ray Data Booklet); N 1s at 405.52 eV in NH3 gas (as given by Jana and Herbert, 2023); C 1s at 290.84 eV in CH4 gas (as given by Wang and Chong, 2025); Ti 2p3/2 at 453.8 eV from the Fermi level in titanium (as given by the X-Ray Data Booklet); Si 2p3/2 at 107.1 eV in SiH4 gas (our estimate from the 107.3 eV that Ozaki et al., 2016 give for Si 2p, which we take for the doublet's centre).", "known_errors": "Our lab check was on faces of metals, clean and with atoms or small molecules. r²SCAN missed 19 measured shifts of the substrate's own top atoms by 0.07 eV on average, or 20% of their mean size (RPBE by 0.06 eV and PBEsol by 0.06 eV), and by 0.1 at most, and had the right sign in 15 of the 15 of 0.2 eV or more. It missed 34 binding energies by 0.20 eV on average, or 0.05% (RPBE by 0.26 eV and PBEsol by 0.27 eV), and by 0.7 at most. In a change of those from one species or surface to another it missed by 0.29 eV, or 23% of the changes' mean size. That met our own marks. It had no case like this one, with such a species on this sort of substrate, so these values' errors may be larger. A transition metal's own line in a compound is less sure: r²SCAN missed 6 measured shifts of Ti, Cr, Fe and Co between gases by 0.45 eV on average, or 18% (HSE06 by 0.30 eV). The scale of Hf and Ti is set in a metallic crystal, and carries over to other materials less well. On such scales r²SCAN's binding energies of gases were off from measurements by -0.1 to +0.1 eV for Sn, -1.2 to -0.3 eV for Ti, -1.1 to -0.3 eV for Cr, +0.3 to +0.4 eV for Fe and +0.2 to +0.9 eV for Co (at most 0.3%), and no other element was tested. A distance between such a line and another element's has that error too, and shifts between like compounds should be surer. On the molecules by which we chose the PAW files, r²SCAN's shifts differed on average from those of all-electron PySCF, whose whole core relaxes, by 0.04 eV for Hf (2%; 3 molecules; 0.25 eV in the final-state part alone), 0.04 eV for N (1%; 8 molecules; 0.02 eV in the final-state part alone), 0.05 eV for C (1%; 10 molecules; 0.03 eV in the final-state part alone), 0.09 eV for Ti (3%; 3 molecules; 0.10 eV in the final-state part alone) and 0.18 eV for Si (7%; 6 molecules; 0.11 eV in the final-state part alone). In tests on Al, Cu or Ru, a line moved by 0.02 eV on average and 0.07 at most with the holes twice as far apart, at the same coverage (6 holes, in PBEsol); by 0.01 eV on average and 0.02 at most with a finer k-mesh (6 holes, in PBEsol); by 0.04 eV on average and 0.14 at most with a cutoff of 600 eV and exact projectors (6 holes, in r²SCAN). At the top of a tall species the holes' distance moved one by 0.11 eV. No thicker slab of a metal was tested. No shift of a surface species from a free molecule was checked against measurements, and such a one also has the error of the face's vacuum level. The lines are for this coverage, and include the field of the species in the other cells. In three PBEsol tests outside metals, a quarter of the coverage moved a line by 0.14 to 0.37 eV, or 14 to 27% of the species' change to the vacuum level. A line also depends on its structure: bonds 0.02 Å shorter moved one molecule's Hf 4f by 0.22 eV.", "substrate": {"about": "Its own lines are of a hole in a supercell of 108 atoms of the bulk crystal, at the slab's calculated lattice. The scales' crystals have lattices of their own, so even a pure metal's line can differ a little from the one that sets its scale.", "binding_energy_eV": {"Ti 2p3/2": {"r²SCAN": 453.35, "RPBE": 453.39, "PBEsol": 453.36}, "Si 2p3/2": {"r²SCAN": 98.97, "RPBE": 99.08, "PBEsol": 99.16}}, "clean_face's_work_function_eV": {"r²SCAN": 3.76, "RPBE": 3.66, "PBEsol": 3.84}, "work_function_with_the_species_in_r²SCAN_eV": 3.31}, "lines": [{"line": "Hf 4f7/2", "atom": "Hf1", "which_is": "Hf in Hf(NEtMe)4, bonded to 4 N, and to 2 Si of the surface", "atoms_like_it_with_itself": 1, "bond_lengths_ang": {"N": [2.05, 2.07, 2.34, 2.39], "surface Si": [2.83, 2.92]}, "height_over_the_clean_face's_outermost_heavy_atom_ang": 2.5, "binding_energy_eV": {"r²SCAN": 15.3, "RPBE": 15.17, "PBEsol": 15.05}, "shifts": [{"from": "free Hf(NEtMe)4's Hf bonded to 4 N", "eV": {"r²SCAN": -1.07, "RPBE": -1.11, "PBEsol": -0.97}, "initial-state_part_in_r²SCAN_eV": 1.26, "final-state_part_in_r²SCAN_eV": -2.33}], "in_r²SCAN": {"bader_charge_without_and_with_the_hole_e": [2.19, 1.9], "species'_gain_of_bader_electrons_with_the_hole": 1.02, "correction_for_the_hole's_images_already_included_eV": -0.01}}, {"line": "N 1s", "atom": "N2", "which_is": "N in Hf(NEtMe)4, bonded to 2 C and Hf, and to Ti of the surface", "atoms_like_it_with_itself": 2, "bond_lengths_ang": {"C": [1.48, 1.49], "Hf": [2.39], "surface Ti": [2.11]}, "height_over_the_clean_face's_outermost_heavy_atom_ang": 2.3, "binding_energy_eV": {"r²SCAN": 398.02, "RPBE": 398.02, "PBEsol": 398.18}, "shifts": [{"from": "free Hf(NEtMe)4's N bonded to 2 C and Hf", "eV": {"r²SCAN": -0.96, "RPBE": -1.0, "PBEsol": -0.91}, "initial-state_part_in_r²SCAN_eV": 1.01, "final-state_part_in_r²SCAN_eV": -1.97}], "in_r²SCAN": {"bader_charge_without_and_with_the_hole_e": [-1.29, -1.21], "species'_gain_of_bader_electrons_with_the_hole": 0.54, "correction_for_the_hole's_images_already_included_eV": -0.02}}, {"line": "C 1s", "atom": "C3", "which_is": "C in Hf(NEtMe)4, bonded to 3 H and C, and to Ti of the surface", "atoms_like_it_with_itself": 1, "bond_lengths_ang": {"H": [1.09, 1.1, 1.11], "C": [1.53], "surface Ti": [2.72]}, "height_over_the_clean_face's_outermost_heavy_atom_ang": 2.7, "binding_energy_eV": {"r²SCAN": 285.15, "RPBE": 285.12, "PBEsol": 285.11}, "shifts": [{"from": "free Hf(NEtMe)4's C bonded to 3 H and C", "eV": {"r²SCAN": -1.16, "RPBE": -1.26, "PBEsol": -1.13}, "initial-state_part_in_r²SCAN_eV": 1.19, "final-state_part_in_r²SCAN_eV": -2.35}], "in_r²SCAN": {"bader_charge_without_and_with_the_hole_e": [-0.03, -1.12], "species'_gain_of_bader_electrons_with_the_hole": 0.46, "correction_for_the_hole's_images_already_included_eV": -0.02}}, {"line": "N 1s", "atom": "N4", "which_is": "N in Hf(NEtMe)4, bonded to 2 C and Hf", "atoms_like_it_with_itself": 2, "bond_lengths_ang": {"C": [1.44, 1.46], "Hf": [2.05]}, "height_over_the_clean_face's_outermost_heavy_atom_ang": 3.5, "binding_energy_eV": {"r²SCAN": 398.03, "RPBE": 398.03, "PBEsol": 398.19}, "shifts": [{"from": "free Hf(NEtMe)4's N bonded to 2 C and Hf", "eV": {"r²SCAN": -0.97, "RPBE": -1.01, "PBEsol": -0.91}, "initial-state_part_in_r²SCAN_eV": 0.67, "final-state_part_in_r²SCAN_eV": -1.64}], "in_r²SCAN": {"bader_charge_without_and_with_the_hole_e": [-1.26, -1.18], "species'_gain_of_bader_electrons_with_the_hole": 0.57, "range_of_the_like_atoms'_initial-state_shifts_from_this_one_eV": [0.0, 0.08], "correction_for_the_hole's_images_already_included_eV": -0.05}}, {"line": "C 1s", "atom": "C5", "which_is": "C in Hf(NEtMe)4, bonded to 2 H, N and C", "atoms_like_it_with_itself": 4, "bond_lengths_ang": {"H": [1.09, 1.1], "N": [1.49], "C": [1.53]}, "height_over_the_clean_face's_outermost_heavy_atom_ang": 2.9, "binding_energy_eV": {"r²SCAN": 285.52, "RPBE": 285.49, "PBEsol": 285.49}, "shifts": [{"from": "free Hf(NEtMe)4's C bonded to 2 H, N and C", "eV": {"r²SCAN": -1.54, "RPBE": -1.59, "PBEsol": -1.5}, "initial-state_part_in_r²SCAN_eV": 0.44, "final-state_part_in_r²SCAN_eV": -1.98}], "in_r²SCAN": {"bader_charge_without_and_with_the_hole_e": [0.37, -0.74], "species'_gain_of_bader_electrons_with_the_hole": 0.46, "range_of_the_like_atoms'_initial-state_shifts_from_this_one_eV": [-0.12, 0.37], "correction_for_the_hole's_images_already_included_eV": -0.03}}, {"line": "C 1s", "atom": "C6", "which_is": "C in Hf(NEtMe)4, bonded to 3 H and N", "atoms_like_it_with_itself": 2, "bond_lengths_ang": {"H": [1.09, 1.09, 1.1], "N": [1.48]}, "height_over_the_clean_face's_outermost_heavy_atom_ang": 2.9, "binding_energy_eV": {"r²SCAN": 285.24, "RPBE": 285.21, "PBEsol": 285.18}, "shifts": [{"from": "free Hf(NEtMe)4's C bonded to 3 H and N (the mean of 4 such atoms, at 290.79 eV in r²SCAN, which lie from 290.73 to 290.92)", "eV": {"r²SCAN": -1.79, "RPBE": -1.83, "PBEsol": -1.74}, "initial-state_part_in_r²SCAN_eV": 0.11, "final-state_part_in_r²SCAN_eV": -1.9}], "in_r²SCAN": {"bader_charge_without_and_with_the_hole_e": [0.33, -0.8], "species'_gain_of_bader_electrons_with_the_hole": 0.47, "correction_for_the_hole's_images_already_included_eV": -0.03}}, {"line": "C 1s", "atom": "C7", "which_is": "C in Hf(NEtMe)4, bonded to 3 H and N", "atoms_like_it_with_itself": 2, "bond_lengths_ang": {"H": [1.09, 1.1, 1.1], "N": [1.45]}, "height_over_the_clean_face's_outermost_heavy_atom_ang": 5.0, "doubt": "With a hole in every cell the work function is under 2 eV, so the species probably draws too many electrons. In one such test, putting the holes twice as far apart cut those by 30%, and the line by 0.11 eV. The hole draws much of an electron from the slab, although it lies over 4 Å above the surface. That state may be weak in a spectrum, whose main line would then lie higher.", "binding_energy_eV": {"r²SCAN": 286.25, "RPBE": 286.24, "PBEsol": 286.21}, "shifts": [{"from": "free Hf(NEtMe)4's C bonded to 3 H and N (the mean of 4 such atoms, at 290.79 eV in r²SCAN, which lie from 290.73 to 290.92)", "eV": {"r²SCAN": -0.77, "RPBE": -0.79, "PBEsol": -0.71}, "initial-state_part_in_r²SCAN_eV": 0.56, "final-state_part_in_r²SCAN_eV": -1.33}], "in_r²SCAN": {"bader_charge_without_and_with_the_hole_e": [0.36, -0.74], "species'_gain_of_bader_electrons_with_the_hole": 0.52, "range_of_the_like_atoms'_initial-state_shifts_from_this_one_eV": [0.0, 0.17], "correction_for_the_hole's_images_already_included_eV": -0.14}}, {"line": "C 1s", "atom": "C8", "which_is": "C in Hf(NEtMe)4, bonded to 3 H and C", "atoms_like_it_with_itself": 3, "bond_lengths_ang": {"H": [1.09, 1.09, 1.09], "C": [1.53]}, "height_over_the_clean_face's_outermost_heavy_atom_ang": 4.4, "doubt": "With a hole in every cell the work function is under 2 eV, so the species probably draws too many electrons. In one such test, putting the holes twice as far apart cut those by 30%, and the line by 0.11 eV. The hole draws much of an electron from the slab, although it lies over 4 Å above the surface. That state may be weak in a spectrum, whose main line would then lie higher.", "binding_energy_eV": {"r²SCAN": 285.39, "RPBE": 285.41, "PBEsol": 285.37}, "shifts": [{"from": "free Hf(NEtMe)4's C bonded to 3 H and C", "eV": {"r²SCAN": -0.96, "RPBE": -1.0, "PBEsol": -0.9}, "initial-state_part_in_r²SCAN_eV": 0.51, "final-state_part_in_r²SCAN_eV": -1.47}], "in_r²SCAN": {"bader_charge_without_and_with_the_hole_e": [0.0, -1.09], "species'_gain_of_bader_electrons_with_the_hole": 0.46, "range_of_the_like_atoms'_initial-state_shifts_from_this_one_eV": [-0.15, 0.16], "correction_for_the_hole's_images_already_included_eV": -0.1}}, {"line": "Ti 2p3/2", "atom": "Ti9", "which_is": "surface Ti bonded to 7 Si, and to C of the species", "atoms_like_it_with_itself": 1, "bond_lengths_ang": {"Si": "2.54 to 2.92", "species C": [2.72]}, "height_over_the_clean_face's_outermost_heavy_atom_ang": 0.0, "binding_energy_eV": {"r²SCAN": 453.78, "RPBE": 453.78, "PBEsol": 453.76}, "shifts": [{"from": "the substrate's own line", "eV": {"r²SCAN": 0.42, "RPBE": 0.39, "PBEsol": 0.4}, "initial-state_part_in_r²SCAN_eV": 0.83, "final-state_part_in_r²SCAN_eV": -0.41}], "in_r²SCAN": {"bader_charge_without_and_with_the_hole_e": [1.22, 0.82], "correction_for_the_hole's_images_already_included_eV": 0.0}}, {"line": "Si 2p3/2", "atom": "Si10", "which_is": "surface Si bonded to Si and 4 Ti, and to Hf of the species", "atoms_like_it_with_itself": 2, "bond_lengths_ang": {"Si": [2.5], "Ti": [2.54, 2.69, 2.7, 2.92], "species Hf": [2.83]}, "height_over_the_clean_face's_outermost_heavy_atom_ang": 0.0, "binding_energy_eV": {"r²SCAN": 98.73, "RPBE": 98.85, "PBEsol": 98.98}, "shifts": [{"from": "the substrate's own line", "eV": {"r²SCAN": -0.25, "RPBE": -0.23, "PBEsol": -0.18}, "initial-state_part_in_r²SCAN_eV": -0.16, "final-state_part_in_r²SCAN_eV": -0.09}], "in_r²SCAN": {"bader_charge_without_and_with_the_hole_e": [-0.79, -1.22], "range_of_the_like_atoms'_initial-state_shifts_from_this_one_eV": [0.0, 0.07], "correction_for_the_hole's_images_already_included_eV": 0.0}}, {"line": "Ti 2p3/2", "atom": "Ti11", "which_is": "surface Ti bonded to 7 Si, and to N of the species", "atoms_like_it_with_itself": 2, "bond_lengths_ang": {"Si": "2.58 to 2.84", "species N": [2.18]}, "height_over_the_clean_face's_outermost_heavy_atom_ang": 0.2, "binding_energy_eV": {"r²SCAN": 454.07, "RPBE": 454.05, "PBEsol": 454.02}, "shifts": [{"from": "the substrate's own line", "eV": {"r²SCAN": 0.72, "RPBE": 0.66, "PBEsol": 0.66}, "initial-state_part_in_r²SCAN_eV": 0.98, "final-state_part_in_r²SCAN_eV": -0.26}], "in_r²SCAN": {"bader_charge_without_and_with_the_hole_e": [1.38, 0.98], "range_of_the_like_atoms'_initial-state_shifts_from_this_one_eV": [0.0, 0.08], "correction_for_the_hole's_images_already_included_eV": 0.0}}], "agreement_of_the_functionals": {"shifts_whose_sign_they_agree_on": 11, "shifts_whose_sign_they_disagree_on": 0, "their_mean_span": "0.09 eV, or 9% of the shifts' mean size"}, "clean_face's_top_atoms'_binding_energies_in_r²SCAN_eV": ["Si bonded to 2 Si and 4 Ti, 0.1 Å deep: 99.04", "Ti bonded to 8 Si, 0.1 Å deep: 453.74", "Ti bonded to 10 Si, 2.2 Å deep: 453.35", "Ti bonded to 10 Si, 2.1 Å deep: 453.68", "Si bonded to 2 Si and 5 Ti, 2.2 Å deep: 99.11"], "structure": {"about": "In Å, with z along the outward normal. The atoms with lines are numbered, and the rest of the species and the slab's nearest atoms follow.", "cell_ang": [[12.547, 0.0, 0.0], [-1.763, 12.492, 0.0], [0.0, 0.0, 24.0]], "atoms": ["Hf1 0.00 0.00 0.00", "N2 2.13 1.06 -0.21", "C3 1.18 -3.87 0.16", "N4 -0.73 1.62 1.02", "C5 -2.41 -2.21 0.39", "C6 2.15 2.40 0.42", "C7 0.61 -1.90 2.49", "C8 -2.70 -2.30 1.88", "Ti9 1.10 -3.99 -2.55", "Si10 0.40 -1.16 -2.56", "Ti11 -2.24 -0.72 -2.34", "C -0.19 1.81 3.46", "C -1.15 1.33 2.38", "C -1.04 2.98 0.65", "H 0.78 1.31 3.36", "H -0.01 2.89 3.38", "H -0.58 1.60 4.45", "H -2.15 1.76 2.56", "H -1.29 0.25 2.48", "H -0.59 3.22 -0.33", "H -2.12 3.16 0.59", "H -0.61 3.72 1.35", "C 1.75 -2.50 0.49", "N 0.79 -1.57 1.09", "H 0.29 -3.77 -0.49", "H 0.82 -4.42 1.03", "H 1.95 -4.51 -0.30", "H 2.62 -2.62 1.15", "H 2.13 -2.07 -0.44", "H 0.08 -2.85 2.64", "H 0.04 -1.13 3.02", "H 1.58 -1.99 3.00", "N -2.18 -0.84 -0.16", "C -3.28 0.02 0.31", "H -3.71 -1.96 2.12", "H -2.00 -1.73 2.48", "H -2.63 -3.35 2.18", "H -1.53 -2.81 0.15", "H -3.26 -2.67 -0.13", "H -3.33 0.05 1.40", "H -4.26 -0.34 -0.05", "H -3.15 1.04 -0.04", "C 3.48 0.26 1.80", "C 3.35 0.36 0.29", "H 4.30 -0.42 2.04", "H 2.57 -0.13 2.25", "H 3.71 1.23 2.26", "H 3.37 -0.65 -0.13", "H 4.24 0.87 -0.11", "H 3.13 2.87 0.29", "H 1.92 2.34 1.49", "H 1.41 3.06 -0.04", "Ti 2.06 0.95 -2.31", "Ti 0.47 -8.60 -2.57", "Si 0.84 -2.49 -4.62", "Ti -0.06 0.08 -4.73", "Si 1.77 -5.18 -4.70", "Si -1.46 -3.16 -2.69", "Si -0.56 1.28 -2.57", "Si -3.98 -2.94 -2.65", "Si -0.39 -6.16 -2.62", "Si 1.37 3.52 -2.64", "Si -2.79 0.56 -4.61", "Si -3.18 1.88 -2.59", "Si -1.84 -1.95 -4.71", "Si 2.17 -6.49 -2.62", "Si 3.79 -4.46 -2.58", "Si 3.92 -0.79 -2.88", "Ti -0.93 -4.65 -4.68", "Si 3.96 3.10 -2.60", "Si 2.53 -0.38 -4.73", "Si -6.18 0.03 -2.67", "Ti 3.53 -3.02 -4.64", "Ti -4.57 -1.47 -4.64", "Si 5.35 -4.68 -0.87"]}, "run_times": ["the ground state of a slab in VASP, in PBEsol and then RPBE and then r²SCAN (145 atoms): 5,212 s on 16 vCPUs (Intel Xeon).", "a core hole of a slab in VASP, in PBEsol and then RPBE and then r²SCAN, 11 runs (145 atoms): 5,201 to 6,960 s each on 16 vCPUs (AMD EPYC, Intel Xeon)."]}